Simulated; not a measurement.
{"formula": "SrAs3", "space_group": "C2/m", "property": "relaxed structure and formation energy", "method": {"name": "r²SCAN+rVV10", "program": "dft", "known_error": "On compounds with a large volume per atom in our tests, it missed measured formation enthalpies by 0.06 eV per atom and volumes by 1.7% on average. Its competing phases and elements may have used any of our builds. Put on one zero, their energies agreed within 0.13 meV per atom in nine of ten, but about one magnetic run in fifty ended in another state."}, "notes": ["A learned potential took the relaxation's first steps, and DFT finished it. No distortion of lower symmetry was looked for, except any that an order of spins or orbitals brings, so the crystal may be unstable against one.", "The hull is built from a list of measured and predicted phases of these elements, in the same method. Most of those were relaxed by a learned potential and then loosely by DFT, which in a few left the potential's cell as it was.", "The states at the Fermi level are averaged over about 0.1 eV.", "A label such as As1 counts that element's sites, in the structure's order.", "The formation energy is relative to fcc Sr (ferromagnetic in r²SCAN+rVV10, unlike the real metal; the moments lower that metal by about 8 meV per Sr atom) and grey As.", "The relaxed crystal is itself among the listed phases, one from the Materials Project."], "structure": {"cell": {"a": 9.61, "b": 7.674, "c": 5.88, "beta": 112.77}, "sites": [["Sr", "4i", 0.1634, 0, 0.3344], ["As", "4i", 0.4962, 0, 0.7873], ["As", "8j", 0.1387, 0.2324, 0.8059]], "relaxed_in": "r²SCAN+rVV10", "before_relaxation": {"source": "a calculated one from the Materials Project", "space_group": "C2/m", "cell": {"a": 9.677, "b": 7.719, "c": 5.93, "beta": 112.81}, "sites": [["Sr", "4i", 0.1639, 0, 0.3349], ["As", "4i", 0.4974, 0, 0.7889], ["As", "8j", 0.1389, 0.2333, 0.807]]}}, "values": {"formation_energy_eV_per_atom": -0.746, "energy_above_hull_meV_per_atom": 0, "cohesive_energy_eV_per_atom": 3.53, "band_gap_eV": 0.0, "states_at_fermi_level_per_eV_per_atom": 0.06, "unenhanced_sommerfeld_coefficient_mJ_per_K2_per_mol_of_atoms": 0.14, "density_g_per_cm3": 5.19, "volume_Å3_per_atom": 24.99, "magnetic_order": "none", "dimensions_of_bonding": 3, "is_polar": false, "nearest_neighbours_Å": {"As–As": 2.45, "Sr–As": 3.12}, "neighbours": {"Sr": "10 As at 3.12 to 3.61 Å [2 more As at 4.09 Å]", "As1": "3 As (2 at 2.45 and 1 at 2.47 Å) and 1 Sr at 3.28 Å", "As2": "2 As at 2.45 and 2.47 Å (103° apart) and 4 Sr at 3.12 to 3.51 Å"}, "shortest_distances_of_other_pairs_Å": {"Sr–Sr": 3.97}, "lowest_mixture_of_other_formulas": [{"formula": "Sr3As14", "space_group": "P2_1/c", "share_of_atoms": 0.671, "formation_energy_eV_per_atom": -0.503, "structure_is_by_analogy": true}, {"formula": "Sr2As3", "space_group": "P2_1/c", "share_of_atoms": 0.329, "formation_energy_eV_per_atom": -1.094, "structure_is_by_analogy": true}], "energy_above_that_mixture_meV_per_atom": -49}, "notes_on_the_results": {"notes": ["Through its 10 As, Sr shares faces with 2 Sr, edges with 7 Sr, and corners with 4 Sr.", "Another structure of this formula, in space group C2/m too but with its atoms arranged differently, lies 19 meV per atom above the crystal.", "No moments survive from a start with parallel spins.", "It has no gap, as the valence and conduction bands overlap, by at least 0.25 eV."]}, "run_times": {"relaxation_and_ground_state": ["r²SCAN+rVV10 single point, 2 runs (8 atoms): 10 s (48 k-points, spin-polarised) and 11 s (175 k-points, light settings) on 4 vCPUs (AMD EPYC).", "r²SCAN+rVV10 single point, 2 runs (8 atoms): 7 s (175 k-points, spin-polarised, light settings) and 9 s (500 k-points) on 16 vCPUs (AMD EPYC).", "r²SCAN+rVV10 relaxation (8 atoms, 196 k-points, 8 steps): 11 s on 16 vCPUs (AMD EPYC).", "r²SCAN+rVV10 single point with band energies, 3 runs (8 atoms, 245 k-points): from 7 s (bands at 24 k-points) to 13 s (bands at 310 k-points) on 16 vCPUs (AMD EPYC), summing to 27 s.", "Together these used 16 vCPU-minutes."]}}